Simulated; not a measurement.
{"formula": "TaRu", "space_group": "P4/mmm", "property": "phonon-limited electrical resistivity", "method": {"name": "An attempt at harmonic phonons and their coupling to the electrons by linear response in r²SCAN, without spin–orbit coupling", "program": "dft", "known_error": "In our tests, several metals that have been made had an imaginary phonon in PBEsol, and of the 48 that didn't, three had one in r²SCAN."}, "notes": ["The remaining notes are on the crystal's structure and ground state.", "A real form can lie above another if it is made at high pressure or temperature. DFT can also misrank two forms, as r²SCAN puts rutile above anatase, and hcp Co above bcc."], "caution": "The crystal's structure or ground state is in some doubt; see the notes after the results.", "values": {"resistivity_300K_microohm_cm": null}, "structure": {"cell": {"a": 3.044, "c": 3.393}, "sites": [["Ta", "1a", 0, 0, 0], ["Ru", "1d", 0.5, 0.5, 0.5]], "relaxed_in": "r²SCAN", "starting_structure": "a measured one from the Crystallography Open Database"}, "ground_state": {"method": "r²SCAN", "program": "dft", "energy_above_hull_meV_per_atom": 76, "magnetic_order": "none"}, "notes_on_the_results": {"notes": ["No value is given. In r²SCAN it has an imaginary harmonic phonon, of 18.2i meV at q = (0.17, 0.17, 0.5) in the reciprocal axes of the cell that is given. The crystal may distort, or be held by its atoms' own motion, or the functional may be wrong. In that phonon, Ru has 75% of the atoms' mean square displacement and Ta 25%. That displacement is 75% along c and 25% in the plane of a and b. Of the mean square motion between Ru and its nearest neighbours (Ta), 18% is along the bonds and the rest across them. Spin–orbit coupling is left out, which may matter with Ta.", "The remaining notes are on the crystal's structure and ground state.", "The crystal lies 76 meV per atom above another structure of this formula, one from our own calculations in space group P2/m."]}, "run_times": {"this_property": ["r²SCAN single point (2 atoms, 288 k-points): 5 s on 4 vCPUs (AMD EPYC).", "r²SCAN relaxation (2 atoms, 2,816 k-points, 5 steps): 8 s on 4 vCPUs (AMD EPYC 9R45).", "r²SCAN relaxation (2 atoms, 6,656 k-points, 4 steps): 10 s on 16 vCPUs (AMD EPYC).", "r²SCAN DFPT electron–phonon coupling with its ground state, Boltzmann resistivity and Eliashberg equations, stopped early after an imaginary phonon (2 atoms, 1,458 k-points, 54-point q-mesh): 53 s on 16 vCPUs (AMD EPYC).", "Together these used 18 vCPU-minutes."]}}